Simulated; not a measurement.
{"formula": "Y2Mn17C3", "space_group": "R3", "property": "magnetic ground state among collinear orders", "method": {"name": "r²SCAN", "program": "dft", "known_error": "On metals of V to Ni other than oxides and halides in our tests, it told rightly whether a magnet has a net moment or is an antiferromagnet in 82 of 96, made strong magnets' net moments 14% too large on average, and gave moments to 13 of 22 that have no magnetic order. Its competing phases and elements may have used any of our builds. Put on one zero, their energies agreed within 0.13 meV per atom in nine of ten, but about one magnetic run in fifty ended in another state."}, "notes": ["The moments are spins alone, and a site's is that within a sphere whose radius is about 0.4 of its atom's shortest bond.", "A label such as Mn1 counts that element's sites, in the structure's order.", "The polarisation is averaged over about 0.1 eV.", "Moments that are too large can reverse the polarisation's sign, as they do in iron.", "In our tests r²SCAN made most magnetic metals' net moments too large, a few by over half. A weak moment can be several times too large, and even a large one may not be real.", "r²SCAN's large moments on Mn made several metals' volumes over 5% too large in our tests."], "caution": "Some of these results are doubtful; see the notes after them.", "structure": {"cell": {"a": 8.908, "c": 13.314}, "sites": [["Y", "3a", 0, 0, 0], ["Y", "3a", 0, 0, 0.3226], ["Mn", "3a", 0, 0, 0.5576], ["Mn", "3a", 0, 0, 0.7554], ["Mn", "9b", 0.0025, 0.4995, 0.8108], ["Mn", "9b", 0.0027, 0.2806, 0.6594], ["Mn", "9b", 0.0499, 0.6693, 0.3266], ["Mn", "9b", 0.1648, 0.3361, 0.847], ["Mn", "9b", 0.1739, 0.8245, 0.4948], ["C", "9b", 0.0002, 0.4963, 0.6629]], "relaxed_in": "r²SCAN", "starting_structure": "a calculated one from the Alexandria database"}, "values": {"magnetic_order": "ferrimagnetic", "kind_of_order_is_decided_in_this_method": false, "net_moment_μB_per_formula_unit": 2.04, "magnetisation_T": 0.078, "site_moments_μB": {"Mn1": -3.77, "Mn2": -3.69, "Mn7": 3.39, "Mn4": 2.32, "Mn5": -2.68, "Mn3": 2.92, "Mn6": -2.92}, "spin_polarisation_at_fermi_level_percent": 0, "list_of_orders": [{"order": "spins opposed in all of the Mn–Mn pairs at 2.50 Å, 3/4 at 2.58 Å, all at 2.62 Å and half of the other Mn–Mn pairs at 2.77 Å", "energy_meV_per_magnetic_atom": -38}, {"order": "spins opposed in none of the Mn–Mn pairs at 2.50 Å, 3/4 at 2.58 Å, all at 2.62 Å and 1/4 of the other Mn–Mn pairs at 2.77 Å", "energy_meV_per_magnetic_atom": -38}, {"order": "spins opposed in all of the Mn–Mn pairs at 2.50 Å, 3/4 at 2.58 Å, all at 2.62 Å and 1/4 of the other Mn–Mn pairs at 2.77 Å", "energy_meV_per_magnetic_atom": -37}, {"order": "the ground state's order (spins opposed in none of the Mn–Mn pairs at 2.50 Å, half at 2.58 Å, all at 2.62 Å and 5/8 of the other Mn–Mn pairs at 2.77 Å)", "energy_meV_per_magnetic_atom": -14.3}, {"order": "spins opposed in none of the Mn–Mn pairs at 2.50 Å, all at 2.58 Å, none at 2.62 Å and none of the other Mn–Mn pairs at 2.77 Å", "energy_meV_per_magnetic_atom": 0}]}, "ground_state": {"method": "r²SCAN", "program": "dft", "energy_above_hull_meV_per_atom": 26}, "notes_on_the_results": {"notes": ["By their coarse meshes of k-points, the list's energies can be several meV off.", "The crystal's structure is within 0.1 Å of space group R3m.", "The crystal's relaxation began in space group R-3m with 22 atoms in the primitive cell, and didn't keep that symmetry.", "The magnetic order is undecided, since the runs disagree on how the lowest states rank. One of them has a net moment of 24.4 μB per formula unit, and the values are for another. Spins are opposed in all of the Mn4–Mn5 pairs at 2.51 Å and in all of the Mn6–Mn7 pairs at 2.52 Å.", "This is the lowest state found from 83 collinear starts. The list's distances and energies, per Mn, are from rougher runs with fewer k-points, on the structure relaxed from parallel spins. With the two compared states relaxed and with the full k-points, this state lies 58 meV per Mn below the state that parallel spins led to. The order that is lowest in the list ends 0.5 meV per Mn above this one. Some spins of a parallel start turned over by themselves, so there is no relaxed parallel state to compare with. The list leaves out further states, from −29 up.", "By our own fit to the orders' energies, the couplings compete. So a non-collinear order, which this search leaves out, may be lower.", "This order ends lower than in the list, after a relaxation that strains the crystal by up to 2.0% and shifts atoms by up to 0.15 Å."]}}